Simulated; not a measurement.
{"formula": "RbSr4(BO3)3", "space_group": "Ama2", "property": "band gap under pressure", "method": {"name": "r²SCAN, from cells of slightly less and more volume with the shape and atoms relaxed, at 0 K", "program": "dft", "known_error": "In our tests of r²SCAN on nine mostly stiff crystals without moments, the gap's dE/d ln V was on average 1.0 eV from the measured one and its dE/dP 7 meV per GPa, though a soft crystal's error per GPa can be many times that."}, "notes": ["The remaining notes are on the crystal's structure and ground state.", "The gap in r²SCAN is typically 20 to 30% too narrow, by our tests."], "values": {"gap_slope_with_pressure_meV_per_GPa": 74.7, "gap_slope_with_log_volume_eV": -6.26, "least_direct_gap_slope_with_log_volume_eV": -6.15, "hydrostatic_bulk_modulus_GPa": 83.8}, "structure": {"cell": {"a": 11.034, "b": 12.09, "c": 6.912}, "sites": [["Rb", "4b", 0.25, 0.0832, -0.0013], ["Sr", "4a", 0, 0, 0.4664], ["Sr", "4b", 0.25, 0.353, 0.2449], ["Sr", "8c", 0.0297, 0.2855, 0.6132], ["B", "4a", 0, 0, 0.8976], ["B", "4b", 0.25, 0.1248, 0.4373], ["B", "4b", 0.25, 0.3297, 0.8254], ["O", "4a", 0, 0, 0.0962], ["O", "4b", 0.25, 0.0421, 0.5715], ["O", "4b", 0.25, 0.3505, 0.6303], ["O", "8c", 0.0254, 0.4031, 0.2977], ["O", "8c", 0.1416, 0.1677, 0.3619], ["O", "8c", 0.1416, 0.3143, 0.9259]], "relaxed_in": "r²SCAN", "starting_structure": "a calculated one from the Materials Cloud three-dimensional crystals database, as copied in the data set Massive Atomic Diversity"}, "ground_state": {"method": "r²SCAN", "program": "dft", "energy_above_hull_meV_per_atom": 0, "band_gap_eV": 5.09, "magnetic_order": "none"}, "notes_on_the_results": {"notes": ["With 2% less and more volume (steps of 0.02 in ln V), and the shape and atoms relaxed, the pressure changes by +1.77 and −1.58 GPa, which is a bulk modulus of 83.8 GPa. Each 1% of volume changes a by 0.29%, b by 0.43% and c by 0.28%.", "The r²SCAN gap changes by +124 meV when squeezed and by −126 meV when stretched, so dE/d ln V is −6.26 eV and dE/dP is 74.7 meV per GPa.", "The least direct gap changes by +122 meV when squeezed and by −124 meV when stretched, so its dE/d ln V is −6.15 eV and its dE/dP is 73.4 meV per GPa."]}, "run_times": {"this_property": ["r²SCAN relaxation in a fixed cell, 6 runs (34 atoms, 108 k-points): from 33 s (3 steps) to 70 s (5 steps) on 16 vCPUs (AMD EPYC), summing to 4.6 min.", "r²SCAN single point with band energies, 3 runs (34 atoms, 24 k-points, bands at 23 k-points): 14 to 16 s each on 16 vCPUs (AMD EPYC), summing to 45 s.", "Together these used 85 vCPU-minutes."]}}